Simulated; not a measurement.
{"formula": "BaAg2O2", "space_group": "I4_1/amd", "property": "point defect", "of": {"defect": "interstitial O"}, "method": {"name": "r²SCAN supercell at one k-point, searched from several starting structures in PBEsol, corrected for its size, and set against HSE06's band edges", "program": "VASP 6.6.1, with our DFT code for the band edges and the permittivity, and pydefect 0.10.1 for the correction"}, "notes": ["Charges from 0 to −2 were calculated, in a supercell of 50 atoms whose images lie 10.7 Å apart. There, at one mean-value k-point, away from Γ, VASP relaxed nine defect structures with PBEsol, and then, with r²SCAN, the best at each charge that the defect held. A relaxation stops, often at its first step in the second functional, once it is predicted to gain under 4 meV more in the first or 8 meV in the second, and that gain is counted. One that runs out of steps may have up to 50 meV left. The size correction (after Kumagai and Oba) uses a static permittivity of 10.4 to 19.9 by axis.", "By these energies the crystal can't form from O₂ at 1000 K and 1 bar (−1.10 eV for O), so, of the growths that its competing phases allow, the one that needs the least of that gas is taken, whether or not it is the best. These energies put the crystal 17 meV per atom above its competing phases of other formulas, which is within the functional's error, so it is taken as level with them, which narrows the chemical potentials' range or fixes them. From its element at 0 K, whatever else that would form, it costs 0.70 eV less.", "The remaining notes are on the crystal's structure and ground state.", "r²SCAN puts Cu's and Ag's filled d levels too high, so such a compound's gap is typically 0.8 to 1.5 eV too narrow, and can close."], "caution": "Some of these results are doubtful; see the notes after them.", "structure": {"origin_choice": 2, "cell": {"a": 5.856, "c": 10.813}, "sites": [["Ag", "8c", 0, 0, 0], ["Ba", "4b", 0, 0.25, 0.375], ["O", "8e", 0, 0.25, 0.1363]], "relaxed_in": "r²SCAN", "starting_structure": "a calculated one from the Materials Project"}, "values": {"host_band_gap_eV": 3.06, "stable_charges": [0, -1, -2], "further_charges_may_be_stable": true, "transition_levels": [{"charges": "0/-1", "above_valence_band_eV": 1.67, "below_conduction_band_eV": 1.39}, {"charges": "-1/-2", "above_valence_band_eV": 1.85, "below_conduction_band_eV": 1.21}], "formation_energy_with_fermi_level_at_valence_band_top_eV": {"0": 1.36, "-1": 3.03, "-2": 4.88}, "formation_energy_with_fermi_level_in_mid_gap_eV": 1.36, "growth_for_these_energies": {"chemical_potentials_from_elements_at_0_K_eV": {"O": -0.7}, "in_equilibrium_with": ["the phases into which the crystal would decompose, in its place", "elemental Ag", "solid BaAgO₂ from the Materials Project", "solid Ba₂AgO₃ (structure by analogy)"]}, "unpaired_electrons": {"0": 0, "-1": 1, "-2": 0}, "capture_of_a_carrier": {"charge_before": -1, "captures": "hole", "zero_phonon_line_eV": 1.67, "relaxation_energy_eV": 0.77, "mean_phonon_energy_meV": null, "huang_rhys_factor": null, "classical_barrier_to_nonradiative_capture_eV": null, "emission_peak_if_radiative_eV": 0.9, "emission_width_at_300_K_eV": 0.48}}, "ground_state": {"method": "r²SCAN", "program": "our DFT code", "energy_above_hull_meV_per_atom": 17, "magnetic_order": "none"}, "notes_on_the_results": {"notes": ["Aligned by the mean electrostatic potential, HSE06's valence-band top lies 0.65 eV below r²SCAN's, and its conduction-band bottom 0.27 eV above r²SCAN's, whose gap is 2.13 eV with the supercell's settings. Unless it is said below, a deep level stays put while those edges move, so its depth changes by that edge's shift.", "At a charge of −2, it has 2 Ag at 2.02 to 2.32 Å and 2 Ba at 2.41 to 2.46 Å, and one O atom has moved 1.4 Å away from it. At a charge of −1, with one unpaired electron and 62% of the atoms' spin on two O, it has 2 Ag at 2.01 to 2.31 Å and 2 Ba at 2.52 to 2.58 Å, and one O atom has moved 1.3 Å away from it. At a charge of 0, it has 1 O at 1.55 Å, and one O atom has moved 0.8 Å away from it.", "At a charge of −1 the defect can capture a hole from the valence-band top, which frees 1.67 eV. The atoms then rearrange, by 22.0 amu^½ Å in mass-weighted distance, and give 0.77 eV to phonons, so the emission peaks at 0.90 eV. Of that relaxation, 0.17 eV is the correction for the cell's size, mostly for the ions' polarisation beyond it. The motion and its forces are only those within the cell. An atom moves by 1.5 Å or more, so that distance is too long if a like site lies nearer. By the forces that set off that motion, the phonons' mean energy is 18 meV, and so the Huang–Rhys factor is 43. That makes the band 0.28 eV wide at half its height in the cold, and 0.48 eV at 300 K. The two states' parabolas cross 0.27 eV up, which is the classical barrier to capture without light. Any error in HSE06's gap passes into these energies. One pair of parabolas doesn't describe so long a move, so the phonons' energy, the Huang–Rhys factor and the barrier can't be trusted. In our tests in GaN, this method's emission peaks were 0.15 to 0.9 eV too low.", "No run was made at a positive charge, since the search stops where PBEsol shows no level of the defect's own for more holes, so such a state isn't ruled out.", "With the Fermi level less than 0.62 eV below the conduction-band bottom its energy is below zero, so it would form until it had pushed the Fermi level back.", "The charge −1 is stable by only 0.09 eV, which is within this method's error, so it may not be stable at all. Each charge's spin was chosen at a k-point that splits degenerate levels, and in PBEsol unless another came close there, so a higher one may be the true one. Only its likeliest places were calculated, so a lower one may have been missed. Only the nearest neighbours are listed, so longer bonds may be left out. HSE06 often makes so wide a gap too narrow, by a few tenths of an eV or, in the widest, by over 2 eV, so levels may lie further from one edge or both than is given, and one just inside the true gap may be missed. The edges' error also passes into the formation energies of charged states, and of those with a shallow or localised carrier."], "on_the_method": {"known_error": "This sort of defect wasn't checked systematically, but donors' levels deeper than 0.1 eV were 0.4 eV from measured ones on average, and anion vacancies' 0.6 eV; formation energies were 0.5 eV off for Schottky and Frenkel pairs, nearly all in halides, and a like calculation of neutral oxygen vacancies was 0.8 eV off."}}, "run_times": {"this_property": ["Our DFT code, r²SCAN single point (10 atoms, 75 k-points): 5 s on 4 vCPUs (Intel Xeon Platinum 8488C).", "Our DFT code, HSE06 single point (10 atoms, 75 k-points): 20 s on 16 vCPUs (AMD EPYC).", "Our DFT code, r²SCAN single point with band energies (10 atoms, 5×5×5 k-mesh, bands at 4 k-points): 8 s on 4 vCPUs (AMD EPYC).", "Our DFT code, r²SCAN DFPT Γ-point phonons, permittivity and Born charges with their ground state (10 atoms, 75 k-points, further k-points of its own for the field's response): 18 s on 16 vCPUs (AMD EPYC).", "pydefect, finite-size charge corrections, 13 runs: 2 to 5 s each on 4 vCPUs (AMD EPYC), summing to 44 s.", "Its runs, timed or not, include those on the perfect crystal, and any on an element, but not those behind its hull of competing phases."]}}